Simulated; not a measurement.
{"formula": "Ca3Au7Si4", "space_group": "Imm2", "property": "relaxed structure and formation energy", "method": {"name": "r²SCAN", "program": "our DFT code", "known_error": "On alloys and other crystals with few anions or none in our tests, it missed measured formation enthalpies by 0.05 eV per atom and volumes by 1.5% on average. Its competing phases and elements may have used any of our builds. Put on one zero, their energies agreed within 0.13 meV per atom in nine of ten, but about one magnetic run in fifty ended in another state."}, "notes": ["A learned potential took the relaxation's first steps, and DFT finished it. No distortion of lower symmetry was looked for, except any that an order of spins or orbitals brings, so the crystal may be unstable against one.", "The values with spin–orbit coupling rest on a further run, with no atom moved. All the others leave it out. In our tests on six compounds, our DFT code and VASP differed by 0.01 eV per atom on average in the coupling's effect on the formation energy.", "The hull is built from a list of measured and predicted phases of these elements, in the same method. Most of those were relaxed by a learned potential and then loosely by DFT, which in a few left the potential's cell as it was.", "In our tests the cohesive energies of 22 transition metals missed by 0.4 eV per atom on average, and a compound carries its elements' errors in proportion.", "The states at the Fermi level are averaged over about 0.1 eV.", "A label such as Ca1 counts that element's sites, in the structure's order.", "The formation energy is relative to fcc Ca, fcc Au and diamond Si.", "Our list of phases has no other structure of this formula, so none was compared."], "structure": {"cell": {"a": 4.311, "b": 13.001, "c": 9.5}, "sites": [["Ca", "2a", 0, 0, 0], ["Ca", "4d", 0, 0.3135, 0.0044], ["Au", "2a", 0, 0, 0.4975], ["Au", "2b", 0, 0.5, 0.2118], ["Au", "2b", 0, 0.5, 0.7992], ["Au", "4d", 0, 0.1379, 0.7481], ["Au", "4d", 0, 0.3399, 0.6085], ["Si", "4d", 0, 0.1313, 0.2735], ["Si", "4d", 0, 0.3125, 0.3531]], "relaxed_in": "r²SCAN", "before_relaxation": {"source": "a guess, made by putting other elements into another crystal's structure, and relaxing or resizing it with learned potentials", "space_group": "Imm2", "cell": {"a": 4.32, "b": 12.992, "c": 9.558}, "sites": [["Ca", "2a", 0, 0, 0], ["Ca", "4d", 0, 0.3133, 0.0024], ["Au", "2a", 0, 0, 0.4926], ["Au", "2b", 0, 0.5, 0.2123], ["Au", "2b", 0, 0.5, 0.7936], ["Au", "4d", 0, 0.138, 0.7461], ["Au", "4d", 0, 0.3396, 0.606], ["Si", "4d", 0, 0.1302, 0.2711], ["Si", "4d", 0, 0.3137, 0.3508]]}}, "values": {"formation_energy_eV_per_atom": -0.533, "energy_above_hull_meV_per_atom": 31, "cohesive_energy_eV_per_atom": 4.02, "band_gap_eV": 0.0, "states_at_fermi_level_per_eV_per_atom": 0.32, "unenhanced_sommerfeld_coefficient_mJ_per_K2_per_mol_of_atoms": 0.76, "density_g_per_cm3": 10.05, "volume_Å3_per_atom": 19.01, "magnetic_order": "none", "formation_energy_with_spin_orbit_eV_per_atom": -0.552, "band_gap_with_spin_orbit_eV": 0.0, "states_at_fermi_level_with_spin_orbit_per_eV_per_atom": 0.31, "dimensions_of_bonding": 3, "is_polar": true, "nearest_neighbours_Å": {"Au–Si": 2.45, "Si–Si": 2.47, "Au–Au": 2.76, "Ca–Au": 2.99, "Ca–Si": 3.06}, "neighbours": {"Ca1": "10 Au at 2.99 to 3.57 Å and 6 Si (2 at 3.11 and 4 at 3.54 Å)", "Ca2": "6 Si at 3.06 to 3.49 Å and 9 Au at 3.10 to 3.34 Å", "Au1": "2 Si at 2.73 Å, 6 Au (2 at 2.86, 2 at 2.96 and 2 at 2.98 Å) and 4 Ca at 3.25 Å", "Au2": "2 Si at 2.78 Å, 6 Au (4 at 2.82 and 2 at 2.96 Å) and 4 Ca (2 at 3.12 and 2 at 3.48 Å)", "Au3": "4 Au (2 at 2.76 and 2 at 2.86 Å), 4 Si at 2.76 Å and 2 Ca at 3.11 Å", "Au4": "2 Si at 2.46 Å (122° apart), 4 Au (2 at 2.82, 1 at 2.94 and 1 at 2.98 Å) and 4 Ca (1 at 2.99, 2 at 3.23 and 1 at 3.34 Å)", "Au5": "3 Si (1 at 2.45 and 2 at 2.69 Å), 2 Au at 2.76 and 2.94 Å and 4 Ca (2 at 3.10 and 2 at 3.17 Å)", "Si1": "1 Si at 2.47 Å, 5 Au (2 at 2.69, 1 at 2.73 and 2 at 2.76 Å) and 4 Ca (1 at 3.11, 2 at 3.16 and 1 at 3.49 Å) [1 more Si at 3.42 Å]", "Si2": "4 Au (1 at 2.45, 2 at 2.46 and 1 at 2.78 Å), 1 Si at 2.47 Å and 5 Ca (2 at 3.06, 1 at 3.31 and 2 at 3.54 Å)"}, "lowest_mixture_of_other_formulas": [{"formula": "Ca2Au6Si3", "space_group": "P-62m", "share_of_atoms": 0.786, "formation_energy_eV_per_atom": -0.515, "structure_is_from": "Alexandria"}, {"formula": "CaAuSi", "space_group": "Imm2", "share_of_atoms": 0.214, "formation_energy_eV_per_atom": -0.744, "structure_is_from": "OQMD"}], "energy_above_that_mixture_meV_per_atom": 31}, "notes_on_the_results": {"notes": ["The relaxed crystal is itself among the listed phases, one built by analogy with a form of Ca₃Au₇Ge₄.", "No lower state came from starting with parallel spins."]}, "run_times": {"relaxation_and_ground_state": ["The learned potential PET-MAD, first guess at the structure, which DFT may not use (14 atoms): 17 s on 4 vCPUs (AMD EPYC).", "Our DFT code, r²SCAN single point, 2 runs (14 atoms): 20 s (135 k-points, light settings) and 24 s (40 k-points, spin-polarised) on 4 vCPUs (AMD EPYC).", "Our DFT code, r²SCAN single point, 3 runs (14 atoms): from 10 s (135 k-points, spin-polarised, light settings) to 18 s (324 k-points) on 16 vCPUs (AMD EPYC), summing to 43 s.", "Our DFT code, r²SCAN relaxation (14 atoms, 135 k-points, 6 steps): 20 s on 16 vCPUs (AMD EPYC).", "Our DFT code, r²SCAN single point with band energies (14 atoms, 189 k-points, bands at 135 k-points): 27 s on 16 vCPUs (AMD EPYC).", "Our DFT code, r²SCAN single point with density of states (14 atoms, 81 k-points, 648-point k-mesh for the density of states): 23 s on 16 vCPUs (AMD EPYC).", "Our DFT code, r²SCAN+SOC single point with density of states (14 atoms, 81 k-points, 648-point k-mesh for the density of states): 57 s on 16 vCPUs (AMD EPYC).", "Together these used 49 vCPU-minutes."]}}